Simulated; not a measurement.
{"formula": "Rh2MoO6", "space_group": "P-31m", "property": "relaxed structure and formation energy", "method": {"name": "r²SCAN", "program": "dft", "known_error": "On oxides and halides in our tests, it missed measured formation enthalpies by 0.07 eV per atom and volumes by 1% on average. Its competing phases and elements may have used any of our builds. Put on one zero, their energies agreed within 0.13 meV per atom in nine of ten, but about one magnetic run in fifty ended in another state."}, "notes": ["A learned potential took the relaxation's first steps, and DFT finished it. No distortion of lower symmetry was looked for, except any that an order of spins or orbitals brings, so the crystal may be unstable against one.", "The hull is built from a list of measured and predicted phases of these elements, in the same method. Most of those were relaxed by a learned potential and then loosely by DFT, which in a few left the potential's cell as it was.", "In our tests the cohesive energies of 22 transition metals missed by 0.4 eV per atom on average, and a compound carries its elements' errors in proportion.", "The formation energy is relative to fcc Rh, bcc Mo and O₂ molecules."], "caution": "Some of these results are doubtful; see the notes after them.", "values": {"formation_energy_eV_per_atom": -1.384, "energy_above_hull_meV_per_atom": 46, "cohesive_energy_eV_per_atom": 5.11, "band_gap_eV": 0.0, "states_at_fermi_level_per_eV_per_atom": 0.06, "unenhanced_sommerfeld_coefficient_mJ_per_K2_per_mol_of_atoms": 0.14, "density_g_per_cm3": 7.08, "volume_Å3_per_atom": 10.37, "magnetic_order": "none", "dimensions_of_bonding": 3, "is_polar": false, "nearest_neighbours_Å": {"Mo–O": 1.94, "Rh–O": 2.01}, "neighbours": {"Rh": "6 O at 2.01 Å [RhO₆ octahedron, angles 84 to 94°]", "Mo": "6 O at 1.94 Å [MoO₆ octahedron, angles 87 to 93°]", "O": "1 Mo at 1.94 Å and 2 Rh at 2.01 Å"}, "shortest_distances_of_other_pairs_Å": {"Rh–Rh": 2.9, "Rh–Mo": 3.6}, "lowest_mixture_of_other_formulas": [{"formula": "Rh2O3", "space_group": "Pbcn", "share_of_atoms": 0.494, "formation_energy_eV_per_atom": -0.894, "structure_is_from": "the Materials Project"}, {"formula": "Mo9O26", "space_group": "P2/c", "share_of_atoms": 0.432, "formation_energy_eV_per_atom": -2.093, "structure_is_from": "the Materials Project"}, {"formula": "RhO2", "space_group": "P4_2/mnm", "share_of_atoms": 0.074, "formation_energy_eV_per_atom": -0.956, "structure_is_from": "the Materials Project"}], "energy_above_that_mixture_meV_per_atom": 33}, "measured": ["Measured on MoRh2O6 (P42/mnm): volume 10.68 Å³/atom (diffraction)."], "structure": {"cell": {"a": 5.03, "c": 4.258}, "sites": [["Rh", "2c", "1/3", "2/3", 0], ["Mo", "1b", 0, 0, 0.5], ["O", "6k", 0.3247, 0, 0.2521]], "relaxed_in": "r²SCAN", "before_relaxation": {"source": "a calculated one from the Alexandria database", "space_group": "P-31m", "cell": {"a": 5.101, "c": 4.39}, "sites": [["Rh", "2c", "1/3", "2/3", 0], ["Mo", "1b", 0, 0, 0.5], ["O", "6k", 0.3316, 0, 0.2477]]}}, "notes_on_the_results": {"notes": ["The states at the Fermi level are averaged over about 0.1 eV. Its bands overlap so little that this average may be what gives it most of them, so they and the Sommerfeld coefficient are only rough.", "Through its 6 O, Rh shares edges with 3 Rh, and corners with 6 Mo. Through its 6 O, Mo shares corners with 12 Rh.", "The crystal lies 46 meV per atom above another structure of this formula, a measured one (COD 1008254) in space group P4_2/mnm. That structure has a formation energy of −1.430 eV per atom and 10.7 Å³ per atom, and is listed with 18 atoms in its primitive cell. On its own mesh of k-points, that structure's gap is zero in r²SCAN.", "No lower state came from starting with parallel or opposed spins.", "It has no gap, as the valence and conduction bands overlap, by at least 0.10 eV.", "Its bands, in r²SCAN, touch or overlap only slightly, and that functional can close a real gap."]}, "run_times": {"relaxation_and_ground_state": ["The learned potential PET-MAD, first guess at the structure, which DFT may not use (9 atoms): 13 s on 4 vCPUs (Intel Xeon).", "r²SCAN single point, 9 runs: from 9 s (9 atoms, 252 k-points, light settings) to 30 s (18 atoms, 144 k-points, spin-polarised, light settings) on 4 vCPUs (Intel Xeon), summing to 2.5 min.", "r²SCAN single point, 2 runs (18 atoms, spin-polarised, light settings): 8 s (144 k-points) and 10 s (126 k-points) on 16 vCPUs (Intel Xeon).", "r²SCAN relaxation (9 atoms, 576 k-points, 6 steps): 5 s on 16 vCPUs (Intel Xeon).", "r²SCAN single point with band energies, 2 runs (9 atoms, 576 k-points): 6 s (bands at 301 k-points) and 8 s (bands at 936 k-points) on 16 vCPUs (Intel Xeon).", "r²SCAN single point with band energies (9 atoms, 576 k-points, bands at 15 k-points): 15 s on 4 vCPUs (Intel Xeon).", "Together these used 22 vCPU-minutes."]}}